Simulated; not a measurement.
{"formula": "MgFe6Al6", "space_group": "Immm", "property": "Bader charges", "method": {"name": "r²SCAN, with Bader's analysis of the density", "program": "our DFT code", "known_error": "In our tests on over 100 crystals, our DFT code's and VASP's mean charges of an element differed by 0.01 e in the median, and by about 0.3 e at most, in perchlorates, where our DFT code's match a calculation with all the electrons."}, "notes": ["Sites are numbered by element in the order of the structure's list, and are given only where an element's atoms differ by 0.05 e or more.", "A Bader charge is not an oxidation state: in a salt it's usually smaller, and in an alloy it also counts how the atoms share the space.", "Our own script averages the atoms' charges, and gives any maximum of the density on a bond between two like atoms of a non-metal or metalloid to those atoms.", "Electrons between the atoms, as in an electride, count as an atom's unless the density has a maximum there.", "The remaining notes are on the crystal's structure and ground state.", "r²SCAN puts the magnetic metals Cr, Fe and Co too low in energy beside many of their compounds, so one that has been made can seem unstable, most of all where that element is among its competing phases.", "r²SCAN can give a metal moments that are too large, or that the real one lacks, and can choose the wrong order."], "values": {"mean_charges_e": {"Mg": 1.62, "Fe": -1.3, "Al": 1.03}, "charges_of_unlike_sites_e": {"Fe1": -1.15, "Fe2": -1.37, "Al1": 1.01, "Al2": 1.09, "Al3": 1.0}, "mean_basin_volumes_Å3": {"Mg": 5.9, "Fe": 18.0, "Al": 11.0}}, "structure": {"cell": {"a": 4.953, "b": 8.467, "c": 8.572}, "sites": [["Mg", "2a", 0, 0, 0], ["Fe", "4h", 0, 0.2586, 0.5], ["Fe", "8k", 0.25, 0.25, 0.25], ["Al", "4g", 0, 0.3287, 0], ["Al", "4i", 0, 0, 0.343], ["Al", "4j", 0.5, 0, 0.1844]], "relaxed_in": "r²SCAN", "starting_structure": "a calculated one from the Alexandria database"}, "ground_state": {"method": "r²SCAN", "program": "our DFT code", "energy_above_hull_meV_per_atom": 15, "magnetic_order": "antiferromagnetic"}, "run_times": {"this_property": ["Our DFT code, r²SCAN single point with Bader charges (26 atoms, 250 k-points, spin-polarised): 65 s on 16 vCPUs (AMD EPYC)."]}}